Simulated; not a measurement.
{"material": "amorphous SiO₂/largely crystalline HfO₂ with an oxide layer of 50% Ca and 50% Zr", "family": "dipole layers between amorphous silica and largely crystalline hafnia", "design": {"dopant": "Zr", "codopant": "Ca", "share": 50}, "added_cations_1e14_per_cm2": {"Ca": 3.63, "Zr": 3.63}, "method": "Learned potentials made this structure. NEP89 quenched the two films, and PET-MAD relaxed them, and then, with every mass set to 25 u, melted the middle of the stack at 5000 K, held it at 3200 K for 4.5 ps, cooled it to 1400 K in 9 ps and then to 100 K, and relaxed it. r²SCAN at 500 eV (PAW, Γ point, dipole correction) then relaxed it for up to 12 steps, towards 0.12 eV/Å. Atoms tagged 0 stayed where the potentials put them, and those tagged 2 moved as one body. The undoped stacks' and crystalline oxides' values were calculated beforehand in the DFT code, with the same PAW files. A threshold shift is the vacuum step of a blank, which is the same stack with a layer of HfO₂, less this stack's.", "check_against_measurements": "This method missed its check: for six elements, differences between mean shifts were 0.32 V off, where 0.25 was allowed and predicting no change gives 0.44. That supports a large change's direction, and not its size. The other quantities are unchecked. No measured shift was compared for Ca. No measured shift was compared for Zr.", "limits": "There is no silicon channel, gate metal or fixed charge, and the layer was put at the interface by hand. The potentials have no explicit long-range electrostatics. PET-MAD's energies favour large dipoles more than r²SCAN's do, so it probably exaggerates differences between layers. The slab's free faces can set its gap. The melt's height is fixed by an assumed volume for each oxide, which the added thickness mostly repeats.", "note": "This is one small glass. Its step scatters from glass to glass by 0.6 to 1.2 V, depending on the layer, so only the mean of many is a prediction. A state's shares are as the DFT code divides it among the atoms, and another division would give other shares.", "zero_of_the_shifts": "The blank only adds HfO₂ to HfO₂, which should shift nothing, yet its vacuum step lies 0.26 ± 0.05 V from that of the stack with no layer, for an unknown cause. So the zero of these shifts is unsure by about that much, and those from the blank were mostly more negative than the measured ones.", "threshold_shift_of_all_cells_V": {"mean": -0.482, "standard_error": 0.075, "cells": 127, "mean_from_the_stack_with_no_layer": -0.213}, "r2SCAN": {"vacuum_step_hafnia_less_silica_eV": -2.064, "slab_gap_eV": 2.882, "highest_filled_state_shares": {"O": 0.94, "Si": 0.04, "Hf": 0.0, "Ca": 0.02, "Zr": 0.0}, "lowest_empty_state_shares": {"O": 0.34, "Si": 0.0, "Hf": 0.1, "Ca": 0.0, "Zr": 0.56}, "threshold_shift_V": 0.476, "largest_force_left_eV_per_angstrom": 0.047, "dopants": {"Ca": {"effective_coordination_number": 4.84, "oxygen_bond_angstrom": 2.295, "share_of_its_oxygens_on_Si": 0.55, "share_of_its_oxygens_on_Hf": 0.55}, "Zr": {"effective_coordination_number": 5.06, "oxygen_bond_angstrom": 2.082, "share_of_its_oxygens_on_Si": 0.37, "share_of_its_oxygens_on_Hf": 0.68}}, "Si_O_Si_bridges": 41, "oxygens_on_one_Si": 14, "O_O_bonds": 0}, "structure_from_the_learned_potentials": {"cell_angstrom": [10.5, 10.5, 29.0], "elements": "O Si O O Si O O O O O O O Si Si O O Si Si O O Si O O O O O O Si Si O Si Si O Si Si Si O Si O O O Si Si O O O O O Si Si O O Si Si O O O O O O Si O O O O Si O O O O Si O O O O Hf O O Hf O O O O O O O Hf O O O O O O Hf O O O O Hf O O O Hf Hf O O Hf Hf O O O O O O O O Hf O Hf O Hf Hf O Hf O Hf O Hf O Hf Hf O Hf O O Hf O Hf Hf O O Hf O Hf Ca O Ca O O O Ca O Zr O Zr O O O Ca Zr O Zr O O", "tags": "11101010001001110000010010011111101100010101111100010010000101001011001012222211221111222121212211221211112221111112122212222121211121212221121111111111111111111111", "positions_angstrom": [[2.826, 5.761, 10.083], [2.11, 6.821, 11.021], [0.164, 2.073, 11.574], [10.174, 3.996, 5.367], [4.06, 4.469, 14.61], [6.128, 1.006, 5.844], [5.544, 1.397, 10.298], [4.032, 7.667, 8.468], [0.287, 7.834, 7.682], [8.171, 8.088, 8.032], [5.161, 4.712, 15.806], [9.475, 1.37, 5.758], [5.433, 10.312, 6.739], [3.305, 4.256, 9.718], [9.637, 8.675, 10.058], [9.918, 8.742, 12.557], [9.619, 8.668, 8.432], [2.504, 10.096, 7.0], [2.319, 4.42, 5.745], [2.261, 8.677, 6.198], [0.765, 8.012, 6.138], [6.772, 6.884, 10.057], [1.303, 0.606, 6.627], [10.314, 9.224, 5.527], [8.582, 6.692, 11.813], [5.412, 8.695, 6.421], [7.575, 3.194, 5.668], [1.527, 5.624, 13.367], [5.01, 0.235, 11.267], [5.707, 2.598, 13.012], [7.017, 6.363, 11.564], [0.996, 0.075, 15.287], [10.23, 4.179, 9.979], [4.936, 7.294, 7.164], [5.41, 3.912, 12.088], [0.737, 3.433, 11.054], [6.409, 2.52, 7.971], [6.594, 1.3, 9.032], [6.242, 6.45, 7.611], [2.139, 3.259, 10.209], [8.523, 5.543, 8.59], [9.788, 7.673, 11.375], [10.264, 0.127, 6.411], [8.012, 1.131, 9.696], [1.073, 4.407, 12.41], [3.694, 0.787, 12.026], [6.779, 4.778, 11.804], [5.975, 10.213, 12.545], [9.132, 2.937, 6.075], [0.816, 5.0, 5.999], [6.099, 10.469, 8.222], [2.454, 8.298, 10.559], [6.217, 2.586, 6.346], [9.75, 4.507, 8.464], [6.072, 7.226, 12.562], [9.269, 3.171, 7.679], [0.504, 5.069, 7.597], [4.152, 6.164, 6.287], [0.719, 6.55, 5.434], [4.688, 9.452, 10.33], [3.755, 4.588, 6.518], [4.613, 3.93, 10.656], [2.544, 9.824, 8.592], [3.454, 4.271, 8.082], [5.226, 7.644, 15.694], [7.463, 6.754, 8.604], [4.572, 4.867, 13.145], [10.018, 10.254, 14.712], [3.888, 0.28, 6.598], [4.923, 3.544, 6.019], [3.491, 8.831, 9.46], [9.679, 10.195, 7.874], [0.533, 5.9, 18.554], [2.554, 2.536, 21.613], [10.328, 2.528, 21.808], [3.958, 7.777, 22.104], [2.586, 0.779, 23.564], [7.838, 0.779, 23.565], [9.898, 4.265, 17.982], [5.476, 0.905, 15.719], [10.322, 6.024, 21.812], [7.832, 4.278, 23.579], [1.32, 0.759, 19.836], [8.244, 5.745, 17.736], [8.805, 4.27, 19.916], [8.872, 2.422, 17.939], [9.205, 4.274, 22.104], [2.582, 4.276, 23.574], [0.147, 0.773, 23.623], [8.723, 7.734, 19.877], [2.545, 6.022, 21.616], [6.225, 4.116, 19.71], [7.795, 6.022, 21.618], [2.516, 6.262, 19.322], [7.805, 2.538, 21.618], [10.329, 9.522, 21.805], [3.542, 4.309, 19.91], [1.255, 7.847, 19.925], [1.296, 2.527, 23.196], [7.835, 7.775, 23.569], [6.735, 8.604, 18.027], [5.393, 7.782, 23.633], [3.46, 8.647, 16.199], [7.719, 9.628, 19.486], [0.724, 1.04, 16.576], [8.9, 0.86, 20.018], [3.958, 4.278, 22.103], [6.547, 2.53, 23.2], [5.074, 9.527, 21.812], [3.632, 2.421, 17.807], [6.208, 2.794, 17.594], [5.764, 6.141, 18.192], [2.64, 7.497, 17.58], [4.137, 9.47, 14.365], [3.774, 9.934, 17.633], [0.143, 7.776, 23.628], [5.935, 8.643, 13.852], [5.398, 0.778, 23.626], [9.21, 7.773, 22.101], [5.391, 4.278, 23.632], [5.064, 1.018, 17.679], [3.964, 0.78, 22.1], [2.583, 7.775, 23.571], [6.542, 6.027, 23.204], [5.079, 2.531, 21.811], [4.795, 4.357, 17.986], [5.071, 6.03, 21.817], [2.558, 9.458, 19.472], [2.552, 9.526, 21.615], [2.549, 2.393, 19.574], [10.312, 7.964, 18.483], [6.465, 0.704, 19.14], [1.295, 9.523, 23.196], [0.058, 4.245, 16.2], [7.804, 9.526, 21.616], [10.405, 0.854, 18.415], [0.141, 4.274, 23.63], [9.215, 0.774, 22.098], [6.545, 9.527, 23.198], [9.113, 9.729, 18.129], [2.134, 0.938, 14.532], [1.291, 6.022, 23.2], [3.792, 7.788, 19.98], [7.516, 2.499, 19.412], [1.254, 6.128, 16.292], [1.584, 9.023, 15.434], [6.557, 2.816, 15.287], [1.014, 9.55, 18.145], [9.894, 7.564, 16.531], [2.524, 5.135, 14.658], [1.876, 2.922, 16.16], [7.694, 8.18, 14.886], [7.336, 5.766, 19.57], [0.496, 6.701, 10.98], [4.091, 1.04, 13.923], [0.39, 6.5, 14.123], [2.967, 5.023, 17.592], [0.883, 2.932, 18.574], [9.431, 0.438, 11.105], [6.923, 7.221, 16.748], [3.74, 2.901, 14.801], [9.805, 8.271, 14.615], [2.508, 6.645, 12.576], [3.827, 0.766, 19.92]]}, "structure_after_r2SCAN": {"cell_angstrom": [10.5, 10.5, 29.0], "elements": "O Si O O Si O O O O O O O Si Si O O Si Si O O Si O O O O O O Si Si O Si Si O Si Si Si O Si O O O Si Si O O O O O Si Si O O Si Si O O O O O O Si O O O O Si O O O O Si O O O O Hf O O Hf O O O O O O O Hf O O O O O O Hf O O O O Hf O O O Hf Hf O O Hf Hf O O O O O O O O Hf O Hf O Hf Hf O Hf O Hf O Hf O Hf Hf O Hf O O Hf O Hf Hf O O Hf O Hf Ca O Ca O O O Ca O Zr O Zr O O O Ca Zr O Zr O O", "tags": "11101010001001110000010010011111101100010101111100010010000101001011001012222211221111222121212211221211112221111112122212222121211121212221121111111111111111111111", "positions_angstrom": [[2.651, 5.743, 10.041], [1.894, 6.817, 10.916], [0.181, 2.036, 11.592], [10.174, 3.996, 5.367], [3.662, 4.542, 14.474], [6.128, 1.006, 5.844], [5.475, 1.443, 10.24], [4.032, 7.667, 8.468], [0.287, 7.834, 7.682], [8.171, 8.088, 8.032], [4.728, 4.762, 15.698], [9.475, 1.37, 5.758], [5.433, 10.312, 6.739], [3.248, 4.274, 9.698], [9.551, 8.734, 10.051], [10.105, 8.832, 12.474], [9.619, 8.668, 8.432], [2.504, 10.096, 7.0], [2.319, 4.42, 5.745], [2.261, 8.677, 6.198], [0.765, 8.012, 6.138], [6.823, 6.927, 10.062], [1.303, 0.606, 6.627], [10.314, 9.224, 5.527], [8.361, 7.093, 12.068], [5.412, 8.695, 6.421], [7.575, 3.194, 5.668], [1.216, 5.698, 13.239], [4.807, 0.364, 11.206], [5.494, 2.771, 13.026], [6.851, 6.556, 11.617], [0.301, 0.141, 14.944], [10.202, 4.131, 9.962], [4.936, 7.294, 7.164], [5.254, 4.084, 12.109], [0.708, 3.386, 11.016], [6.409, 2.52, 7.971], [6.594, 1.3, 9.032], [6.242, 6.45, 7.611], [2.129, 3.231, 10.201], [8.523, 5.543, 8.59], [9.713, 7.769, 11.364], [10.264, 0.127, 6.411], [7.98, 1.124, 9.745], [0.947, 4.41, 12.33], [3.439, 0.977, 11.821], [6.637, 4.991, 11.962], [5.609, 10.384, 12.598], [9.132, 2.937, 6.075], [0.816, 5.0, 5.999], [6.099, 10.469, 8.222], [2.312, 8.269, 10.458], [6.217, 2.586, 6.346], [9.75, 4.507, 8.464], [5.708, 7.414, 12.361], [9.269, 3.171, 7.679], [0.504, 5.069, 7.597], [4.152, 6.164, 6.287], [0.719, 6.55, 5.434], [4.561, 9.489, 10.373], [3.755, 4.588, 6.518], [4.589, 4.063, 10.615], [2.544, 9.824, 8.592], [3.454, 4.271, 8.082], [4.486, 7.642, 15.405], [7.463, 6.754, 8.604], [4.253, 4.998, 13.056], [9.316, 10.28, 14.374], [3.888, 0.28, 6.598], [4.923, 3.544, 6.019], [3.437, 8.808, 9.454], [9.679, 10.195, 7.874], [-0.154, 5.902, 18.28], [1.829, 2.567, 21.302], [9.604, 2.558, 21.496], [3.234, 7.808, 21.792], [1.862, 0.81, 23.253], [7.113, 0.81, 23.253], [9.203, 4.288, 17.654], [4.86, 0.922, 15.542], [9.597, 6.055, 21.501], [7.107, 4.309, 23.268], [0.62, 0.781, 19.506], [7.544, 5.743, 17.392], [8.129, 4.279, 19.602], [8.134, 2.461, 17.564], [8.48, 4.305, 21.792], [1.858, 4.307, 23.262], [-0.577, 0.804, 23.312], [8.032, 7.742, 19.565], [1.821, 6.053, 21.305], [5.56, 4.145, 19.474], [7.071, 6.053, 21.306], [1.816, 6.298, 19.038], [7.08, 2.569, 21.306], [9.604, 9.553, 21.493], [2.845, 4.32, 19.642], [0.535, 7.9, 19.617], [0.571, 2.558, 22.884], [7.11, 7.806, 23.257], [6.03, 8.578, 17.74], [4.669, 7.813, 23.322], [2.731, 8.681, 15.878], [7.018, 9.62, 19.15], [-0.021, 1.106, 16.225], [8.214, 0.897, 19.691], [3.234, 4.309, 21.792], [5.822, 2.561, 22.889], [4.35, 9.558, 21.5], [2.921, 2.466, 17.514], [5.503, 2.777, 17.427], [5.062, 6.175, 18.032], [1.906, 7.578, 17.315], [3.513, 9.558, 14.133], [3.042, 9.973, 17.303], [-0.581, 7.806, 23.317], [5.37, 8.733, 13.72], [4.673, 0.809, 23.314], [8.485, 7.804, 21.789], [4.666, 4.309, 23.321], [4.338, 1.028, 17.477], [3.239, 0.811, 21.788], [1.858, 7.806, 23.259], [5.817, 6.058, 22.892], [4.355, 2.562, 21.499], [4.142, 4.364, 17.801], [4.347, 6.061, 21.506], [1.84, 9.484, 19.135], [1.828, 9.557, 21.304], [1.817, 2.428, 19.26], [9.636, 7.995, 18.154], [5.77, 0.697, 18.89], [0.57, 9.554, 22.884], [-0.577, 4.252, 15.897], [7.08, 9.556, 21.305], [9.696, 0.88, 18.082], [-0.584, 4.305, 23.318], [8.49, 0.806, 21.787], [5.82, 9.558, 22.886], [8.407, 9.746, 17.798], [1.518, 0.998, 14.282], [0.566, 6.053, 22.888], [3.078, 7.831, 19.68], [6.825, 2.513, 19.115], [0.656, 6.1, 16.063], [0.883, 9.095, 15.112], [6.217, 2.711, 15.223], [0.302, 9.604, 17.808], [9.386, 7.562, 16.205], [2.165, 5.278, 14.565], [1.242, 2.93, 15.786], [7.066, 8.175, 14.753], [6.685, 5.798, 19.273], [0.262, 6.666, 10.853], [3.534, 1.109, 13.761], [-0.031, 6.484, 13.898], [2.348, 5.101, 17.359], [0.15, 2.955, 18.286], [9.4, 0.444, 11.169], [6.127, 7.143, 16.469], [3.214, 2.996, 14.58], [9.244, 8.238, 14.327], [2.206, 6.741, 12.498], [3.125, 0.807, 19.592]]}, "run_times": ["melt and quench of 2 cells with the learned potential PET-MAD, 64 runs (164 atoms): 1,963 to 5,732 s each on 4 vCPUs (AMD EPYC, Intel Xeon).", "r²SCAN relaxation, 127 runs (164 atoms): 104 to 916 s each on 16 vCPUs (AMD EPYC, Intel Xeon).", "HSE06 single point, 4 runs (164 atoms): 477 to 692 s each on 16 vCPUs (AMD EPYC, Intel Xeon)."]}